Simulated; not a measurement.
{"material": "amorphous B₀.₉Al₀.₁O₁.₅ on monolayer WS₂", "family": "amorphous insulators on monolayer channels", "design": {"channel": "WS2", "host": "B", "guest": "Al", "share": 0.1, "nitrogen": 0}, "what": "one periodic stack of amorphous B₀.₉Al₀.₁O₁.₅ and monolayer WS₂, with two interfaces", "formula": "Al6W12B52H8O91S24", "method": "A stack is periodic, with one perfect trigonal prismatic sheet of 12 formula units between the two faces of a film of the insulator. The film was melted and quenched alone by the learned potential PET-MAD, with every mass set to 25 u, and four hydrogens on each face, which extra anions balance (two H₂O in an oxide). Restraints kept it within 21 Å, the anions apart, and each hydrogen on an anion near its face. That potential, with D3's dispersion, laid the sheet on the film and set the stack's height. Then r²SCAN+rVV10 relaxed its atoms for up to about eight steps at Γ, and r²SCAN at one other k-point lined up the sheet and the film's middle by the potentials at their atoms. The insulator's edges are medians over 6 cells of the glass alone, which PET-MAD quenched and r²SCAN relaxed. They are from PBE0 with 1/ε∞ of exact exchange, in one snapshot of PET-MAD's zero-point and 300 K vibrations. The sheet is cut from the 2H crystal, as r²SCAN+rVV10 relaxes that. Its edges are the free sheet's in HSE06, each moved as spin–orbit coupling moves r²SCAN's. The code is our DFT code, but for the crystal, the spin–orbit shifts and the glass's ε∞, which are VASP's.", "check_against_measurements": {"summary": "This method failed its check, against 20 barriers for holes by photoemission on MoS₂ and WS₂ of one or more layers. A change of insulator was 1.31 eV off (root mean square), where 0.5 was allowed and predicting no change gives 1.28. The values were 1.0 eV off, and the worst, one each of TiO₂ and ZnO, 2.5 eV. Three changes of channel on silica were 0.95 eV off, against 0.57. Six conduction edges by internal photoemission were from 0.4 eV too low to 1.4 eV too high. These figures are from before hydrogen was tethered to the anions in the melt. The channel's gap, which the barrier for electrons subtracts, is unchecked, as are the density, the permittivity and the bonds.", "properties": {}}, "caveats": ["The barriers rest on the dipoles of the film's faces, which the potential and the assumed amount of hydrogen set, and the standard errors leave that out. The potential feels no long-range field, and nothing keeps a film unpolarised. So a stack's barriers are for the film's middle, between faces whose own can differ by 2 eV. An insulator that is grown on a sheet may meet it quite differently, and its screening of the sheet's gap isn't included.", "A stack has a gap if r²SCAN gives it over 0.3 eV at its one k-point. The others are averaged in, and the mean is unsound if they are the majority.", "By our own rule, a cell is partly crystallised if its cations' strongest Bragg peak is over half a perfect crystal's. Glassy ones have 0.15 to 0.4 of it, and some lie between.", "The hybrid's gaps of these glasses can miss those of real films by about 2 eV either way. Silica's is 9.9 eV against a measured 8.9 (Afanas'ev and Stesmans, 2000).", "The quick quench leaves defects in some films, such as molecules of water, or silicon with under four anions."], "this_stack": {"electron_barrier_ev": 2.04, "hole_barrier_ev": 5.902, "r2scan_gap_at_one_k_point_ev": 2.511}, "mean_of_all_stacks": {"electron_barrier_ev": 3.045, "hole_barrier_ev": 4.897, "percent_with_a_gap": 100.0}, "partly_crystallised": false, "strongest_bragg_peak_of_the_cations": 0.163, "closest_pair_across_without_hydrogen": {"atoms": "S–B", "angstrom": 3.13}, "hydrogens_on_no_anion": 0, "oxygens_with_two_or_more_hydrogens": 1, "quench_ps": 15.3, "structure_from_learned_potential": {"lattice_angstrom": [[10.97, 0.0, 0.0], [-5.485, 9.5, 0.0], [0.0, 0.0, 26.883]], "sites_fractional": [["W", 0.1629, 0.6664, 0.0488], ["S", 0.8302, 0.3329, 0.991], ["S", 0.8294, 0.3339, 0.1073], ["W", 0.3295, 0.0, 0.049], ["S", 0.9968, 0.6672, 0.9905], ["S", 0.9965, 0.6671, 0.107], ["W", 0.1635, 0.1675, 0.0496], ["S", 0.8306, 0.8347, 0.9908], ["S", 0.8291, 0.8328, 0.1067], ["W", 0.33, 0.5001, 0.049], ["S", 0.9969, 0.1676, 0.992], ["S", 0.9961, 0.1672, 0.1075], ["W", 0.4962, 0.8331, 0.049], ["S", 0.163, 0.4994, 0.9908], ["S", 0.1638, 0.5011, 0.1073], ["W", 0.4969, 0.3341, 0.049], ["S", 0.1626, 0.0008, 0.9915], ["S", 0.1628, 0.9998, 0.1072], ["W", 0.6628, 0.6662, 0.0486], ["S", 0.3295, 0.3328, 0.9911], ["S", 0.3305, 0.3341, 0.1074], ["W", 0.8295, 0.0003, 0.0493], ["S", 0.4962, 0.6667, 0.9907], ["S", 0.4971, 0.6672, 0.107], ["W", 0.6634, 0.1669, 0.0491], ["S", 0.3296, 0.8338, 0.9908], ["S", 0.3295, 0.8337, 0.107], ["W", 0.8302, 0.5003, 0.0488], ["S", 0.4966, 0.1667, 0.991], ["S", 0.4964, 0.167, 0.107], ["W", 0.9963, 0.833, 0.049], ["S", 0.6635, 0.4999, 0.9904], ["S", 0.6639, 0.501, 0.1069], ["W", 0.9968, 0.3344, 0.0495], ["S", 0.6633, 0.0002, 0.9911], ["S", 0.663, 0.0003, 0.1072], ["O", 0.4048, 0.067, 0.6222], ["B", 0.006, 0.9495, 0.4678], ["O", 0.1435, 0.8466, 0.7265], ["O", 0.1892, 0.4028, 0.6028], ["B", 0.5724, 0.3452, 0.47], ["O", 0.6729, 0.8676, 0.6318], ["O", 0.0696, 0.2504, 0.281], ["O", 0.9494, 0.0889, 0.7592], ["O", 0.5288, 0.3799, 0.5123], ["B", 0.1491, 0.6894, 0.3262], ["B", 0.4688, 0.8821, 0.7044], ["O", 0.9615, 0.6157, 0.8358], ["B", 0.1893, 0.1329, 0.6813], ["O", 0.8897, 0.3596, 0.4818], ["B", 0.4718, 0.2097, 0.6311], ["Al", 0.1417, 0.3148, 0.4426], ["B", 0.8643, 0.8849, 0.3339], ["O", 0.3438, 0.8769, 0.6818], ["B", 0.0647, 0.6936, 0.4552], ["B", 0.1384, 0.2007, 0.309], ["O", 0.863, 0.9753, 0.3695], ["O", 0.2281, 0.6135, 0.5644], ["B", 0.7288, 0.2279, 0.3387], ["B", 0.9684, 0.1077, 0.3802], ["O", 0.1082, 0.5761, 0.7801], ["O", 0.2242, 0.2249, 0.4626], ["O", 0.7965, 0.4018, 0.7659], ["O", 0.9367, 0.9447, 0.2916], ["O", 0.5902, 0.8227, 0.4813], ["O", 0.7889, 0.0509, 0.5523], ["O", 0.2067, 0.2311, 0.6467], ["O", 0.7232, 0.5066, 0.3136], ["O", 0.5722, 0.8802, 0.3932], ["O", 0.3077, 0.1838, 0.5405], ["O", 0.1956, 0.3154, 0.88], ["B", 0.3775, 0.717, 0.595], ["O", 0.1468, 0.5796, 0.3503], ["O", 0.8346, 0.6193, 0.5851], ["O", 0.1206, 0.6717, 0.6684], ["B", 0.4895, 0.6158, 0.3663], ["O", 0.0066, 0.1641, 0.5947], ["O", 0.8163, 0.315, 0.3736], ["O", 0.2328, 0.4963, 0.7019], ["O", 0.2469, 0.1886, 0.2906], ["B", 0.4947, 0.5184, 0.7401], ["O", 0.6908, 0.4459, 0.4458], ["O", 0.9726, 0.3035, 0.8759], ["O", 0.6806, 0.2738, 0.3003], ["Al", 0.7991, 0.4686, 0.8267], ["O", 0.7776, 0.6418, 0.5015], ["O", 0.8741, 0.9219, 0.4749], ["O", 0.37, 0.0624, 0.2976], ["B", 0.2223, 0.6666, 0.5159], ["O", 0.2454, 0.4103, 0.7982], ["O", 0.3816, 0.6616, 0.64], ["O", 0.5037, 0.3009, 0.5932], ["B", 0.3701, 0.1878, 0.2958], ["B", 0.6877, 0.9898, 0.6506], ["B", 0.7236, 0.7869, 0.6164], ["B", 0.428, 0.2778, 0.7127], ["B", 0.129, 0.2629, 0.6152], ["B", 0.5484, 0.514, 0.8269], ["O", 0.9583, 0.1876, 0.42], ["O", 0.9715, 0.9987, 0.2081], ["O", 0.3789, 0.6218, 0.3472], ["B", 0.8656, 0.115, 0.593], ["O", 0.7442, 0.8653, 0.7437], ["O", 0.1017, 0.6534, 0.4991], ["B", 0.6996, 0.024, 0.833], ["O", 0.3769, 0.8501, 0.5947], ["O", 0.994, 0.0947, 0.8807], ["O", 0.963, 0.7892, 0.2339], ["O", 0.1069, 0.004, 0.5048], ["O", 0.9957, 0.4142, 0.5631], ["B", 0.0636, 0.9097, 0.7221], ["B", 0.3564, 0.5729, 0.6796], ["O", 0.477, 0.5745, 0.698], ["B", 0.9945, 0.3831, 0.512], ["Al", 0.1513, 0.4563, 0.7593], ["O", 0.754, 0.7125, 0.6485], ["B", 0.6307, 0.3649, 0.3031], ["O", 0.4581, 0.803, 0.7421], ["O", 0.4297, 0.4484, 0.8549], ["O", 0.584, 0.9853, 0.6801], ["O", 0.4912, 0.3165, 0.2947], ["B", 0.1942, 0.7911, 0.6942], ["B", 0.4424, 0.2847, 0.5472], ["O", 0.6775, 0.0824, 0.343], ["O", 0.1634, 0.7979, 0.4261], ["Al", 0.5888, 0.7908, 0.7764], ["B", 0.8264, 0.2484, 0.873], ["B", 0.7882, 0.6728, 0.5492], ["B", 0.693, 0.6067, 0.3307], ["B", 0.8901, 0.3882, 0.7406], ["B", 0.0907, 0.6516, 0.8181], ["O", 0.6646, 0.5109, 0.8326], ["O", 0.0397, 0.9233, 0.4219], ["O", 0.7975, 0.1156, 0.6369], ["O", 0.4831, 0.7325, 0.5586], ["B", 0.381, 0.9368, 0.6296], ["B", 0.2884, 0.3947, 0.8431], ["B", 0.8231, 0.6436, 0.6346], ["O", 0.0811, 0.997, 0.6816], ["O", 0.2109, 0.7652, 0.8357], ["O", 0.9269, 0.6257, 0.4419], ["B", 0.956, 0.9054, 0.245], ["O", 0.3453, 0.7331, 0.4899], ["O", 0.2175, 0.452, 0.4021], ["O", 0.098, 0.1721, 0.3584], ["B", 0.1367, 0.8947, 0.4025], ["O", 0.1143, 0.3836, 0.4978], ["Al", 0.8326, 0.2501, 0.4306], ["B", 0.2463, 0.5496, 0.3674], ["O", 0.9574, 0.3061, 0.756], ["B", 0.7992, 0.5665, 0.4643], ["O", 0.665, 0.1247, 0.4508], ["O", 0.2901, 0.1741, 0.7176], ["B", 0.8825, 0.1625, 0.7686], ["O", 0.4825, 0.3901, 0.7447], ["O", 0.9649, 0.883, 0.7561], ["O", 0.7502, 0.7771, 0.5643], ["O", 0.0217, 0.6725, 0.3116], ["O", 0.9489, 0.4437, 0.6947], ["Al", 0.7562, 0.9088, 0.5173], ["O", 0.2677, 0.817, 0.3161], ["O", 0.1989, 0.9613, 0.36], ["O", 0.7951, 0.7421, 0.3407], ["O", 0.2052, 0.0045, 0.8773], ["O", 0.6212, 0.8836, 0.8317], ["O", 0.5375, 0.6605, 0.4151], ["B", 0.2152, 0.1417, 0.5006], ["B", 0.5791, 0.002, 0.377], ["O", 0.5555, 0.5659, 0.3379], ["B", 0.1325, 0.4667, 0.5764], ["O", 0.7531, 0.1067, 0.7892], ["O", 0.5114, 0.2675, 0.6776], ["B", 0.0513, 0.2384, 0.8787], ["O", 0.7706, 0.3295, 0.8666], ["O", 0.5007, 0.2108, 0.4522], ["O", 0.5397, 0.6023, 0.784], ["B", 0.4678, 0.7584, 0.5114], ["B", 0.5494, 0.1263, 0.4338], ["O", 0.4811, 0.0384, 0.3943], ["B", 0.8806, 0.9434, 0.7533], ["B", 0.568, 0.7915, 0.427], ["O", 0.7423, 0.0998, 0.8765], ["B", 0.2803, 0.9458, 0.3245], ["B", 0.9804, 0.571, 0.6777], ["O", 0.8789, 0.6049, 0.671], ["H", 0.9749, 0.7407, 0.2627], ["H", 0.9412, 0.5842, 0.3218], ["H", 0.9933, 0.9694, 0.1773], ["H", 0.0849, 0.247, 0.2459], ["H", 0.1918, 0.8278, 0.8554], ["H", 0.1281, 0.0238, 0.8769], ["H", 0.8931, 0.0479, 0.8856], ["H", 0.287, 0.0922, 0.8686]]}, "structure_after_r2scan": {"lattice_angstrom": [[10.97, 0.0, 0.0], [-5.485, 9.5, 0.0], [0.0, 0.0, 26.883]], "sites_fractional": [["W", 0.1577, 0.6764, 0.0434], ["S", 0.8245, 0.3425, 0.9855], ["S", 0.8242, 0.3432, 0.1021], ["W", 0.3246, 0.0094, 0.0435], ["S", 0.991, 0.6762, 0.9849], ["S", 0.991, 0.6761, 0.1018], ["W", 0.158, 0.1767, 0.0437], ["S", 0.8244, 0.8432, 0.9851], ["S", 0.8242, 0.8424, 0.102], ["W", 0.3244, 0.5094, 0.0435], ["S", 0.9911, 0.1773, 0.9861], ["S", 0.9909, 0.1767, 0.1021], ["W", 0.4908, 0.8426, 0.0436], ["S", 0.1576, 0.5094, 0.9851], ["S", 0.1583, 0.5103, 0.102], ["W", 0.4912, 0.3428, 0.0436], ["S", 0.1577, 0.0098, 0.9854], ["S", 0.1574, 0.0091, 0.1017], ["W", 0.6578, 0.676, 0.0434], ["S", 0.3247, 0.3427, 0.9853], ["S", 0.3247, 0.343, 0.1021], ["W", 0.8241, 0.0093, 0.0439], ["S", 0.4909, 0.676, 0.9851], ["S", 0.4911, 0.6759, 0.1018], ["W", 0.6577, 0.1759, 0.0438], ["S", 0.3245, 0.8429, 0.985], ["S", 0.3241, 0.8426, 0.1019], ["W", 0.8244, 0.5097, 0.0434], ["S", 0.4914, 0.1761, 0.9851], ["S", 0.491, 0.176, 0.1019], ["W", 0.9907, 0.8425, 0.0435], ["S", 0.6576, 0.5092, 0.985], ["S", 0.6579, 0.5096, 0.1018], ["W", 0.9913, 0.3437, 0.0439], ["S", 0.6575, 0.0091, 0.9856], ["S", 0.6573, 0.009, 0.1022], ["O", 0.4168, 0.0541, 0.6181], ["B", 0.9955, 0.9543, 0.4747], ["O", 0.1401, 0.8329, 0.7227], ["O", 0.1971, 0.388, 0.5931], ["B", 0.5641, 0.3178, 0.4807], ["O", 0.6593, 0.8495, 0.6322], ["O", 0.0946, 0.2859, 0.2914], ["O", 0.9521, 0.0827, 0.7559], ["O", 0.5259, 0.3584, 0.5229], ["B", 0.1685, 0.709, 0.3339], ["B", 0.4684, 0.8738, 0.7037], ["O", 0.9667, 0.6152, 0.828], ["B", 0.1747, 0.1275, 0.683], ["O", 0.8641, 0.3426, 0.4916], ["B", 0.4603, 0.1843, 0.6386], ["Al", 0.1462, 0.3249, 0.4526], ["B", 0.8842, 0.9169, 0.3352], ["O", 0.343, 0.8637, 0.6795], ["B", 0.0467, 0.6832, 0.4553], ["B", 0.158, 0.2321, 0.3198], ["O", 0.876, 0.0005, 0.3728], ["O", 0.2304, 0.6041, 0.5577], ["B", 0.7221, 0.2255, 0.3462], ["B", 0.9819, 0.1264, 0.3886], ["O", 0.1103, 0.5732, 0.7716], ["O", 0.234, 0.2452, 0.4761], ["O", 0.7978, 0.3952, 0.7614], ["O", 0.9558, 0.9832, 0.2939], ["O", 0.5809, 0.8043, 0.4741], ["O", 0.779, 0.028, 0.5526], ["O", 0.1911, 0.2229, 0.6477], ["O", 0.739, 0.5315, 0.3268], ["O", 0.5617, 0.8643, 0.387], ["O", 0.2978, 0.1749, 0.5512], ["O", 0.1936, 0.293, 0.8698], ["B", 0.3695, 0.7014, 0.5891], ["O", 0.166, 0.6026, 0.3605], ["O", 0.8149, 0.5947, 0.5872], ["O", 0.1205, 0.6607, 0.6638], ["B", 0.4917, 0.6114, 0.3563], ["O", 0.0032, 0.1584, 0.5891], ["O", 0.812, 0.2932, 0.3835], ["O", 0.2263, 0.4858, 0.6949], ["O", 0.264, 0.2129, 0.3037], ["B", 0.4913, 0.5097, 0.7375], ["O", 0.6742, 0.4159, 0.4519], ["O", 0.9765, 0.2927, 0.8683], ["O", 0.6922, 0.2983, 0.3115], ["Al", 0.8042, 0.4654, 0.8219], ["O", 0.7591, 0.6182, 0.5036], ["O", 0.8559, 0.893, 0.4781], ["O", 0.3864, 0.0867, 0.3113], ["B", 0.2181, 0.6632, 0.5122], ["O", 0.2528, 0.4107, 0.7916], ["O", 0.383, 0.6425, 0.6321], ["O", 0.4875, 0.291, 0.6064], ["B", 0.384, 0.2107, 0.314], ["B", 0.6846, 0.9756, 0.6515], ["B", 0.7119, 0.7696, 0.6184], ["B", 0.4098, 0.2593, 0.7172], ["B", 0.1266, 0.2539, 0.6109], ["B", 0.5517, 0.5057, 0.8226], ["O", 0.9663, 0.1908, 0.4324], ["O", 0.0439, 0.0626, 0.2151], ["O", 0.3571, 0.5668, 0.344], ["B", 0.8615, 0.0962, 0.5922], ["O", 0.7459, 0.86, 0.7405], ["O", 0.0923, 0.6428, 0.4972], ["B", 0.7027, 0.0195, 0.8302], ["O", 0.3673, 0.8323, 0.5921], ["O", 0.9882, 0.0777, 0.8759], ["O", 0.0373, 0.855, 0.2427], ["O", 0.0863, 0.019, 0.5136], ["O", 0.9907, 0.4154, 0.5719], ["B", 0.0625, 0.8985, 0.7202], ["B", 0.3519, 0.5587, 0.6737], ["O", 0.4698, 0.5606, 0.6948], ["B", 0.9673, 0.3775, 0.5232], ["Al", 0.1524, 0.4502, 0.7535], ["O", 0.7557, 0.7073, 0.6509], ["B", 0.6438, 0.3885, 0.3209], ["O", 0.4582, 0.791, 0.7399], ["O", 0.43, 0.4318, 0.8484], ["O", 0.5838, 0.979, 0.68], ["O", 0.5019, 0.339, 0.3243], ["B", 0.1919, 0.7771, 0.6913], ["B", 0.4344, 0.2725, 0.559], ["O", 0.6552, 0.0784, 0.3436], ["O", 0.1394, 0.7961, 0.4281], ["Al", 0.5919, 0.7842, 0.7743], ["B", 0.8312, 0.244, 0.8681], ["B", 0.7681, 0.6478, 0.5515], ["B", 0.7175, 0.6448, 0.3302], ["B", 0.89, 0.3796, 0.7362], ["B", 0.0948, 0.6514, 0.8094], ["O", 0.6707, 0.5085, 0.8284], ["O", 0.0519, 0.9544, 0.4293], ["O", 0.801, 0.0964, 0.6377], ["O", 0.4825, 0.7313, 0.5514], ["B", 0.3807, 0.9209, 0.6277], ["B", 0.2897, 0.3812, 0.8357], ["B", 0.8179, 0.6316, 0.6365], ["O", 0.0814, 0.9868, 0.6797], ["O", 0.2167, 0.7674, 0.8245], ["O", 0.9078, 0.6073, 0.4432], ["B", 0.0113, 0.9614, 0.2504], ["O", 0.3385, 0.7351, 0.4844], ["O", 0.2174, 0.4728, 0.4172], ["O", 0.1136, 0.2029, 0.3693], ["B", 0.1289, 0.9053, 0.4072], ["O", 0.099, 0.3861, 0.509], ["Al", 0.824, 0.2312, 0.4411], ["B", 0.247, 0.5466, 0.3748], ["O", 0.959, 0.2992, 0.7518], ["B", 0.7815, 0.5432, 0.4671], ["O", 0.6595, 0.0942, 0.4578], ["O", 0.2672, 0.1797, 0.7223], ["B", 0.8851, 0.1565, 0.7654], ["O", 0.4847, 0.3833, 0.7421], ["O", 0.9657, 0.8752, 0.7546], ["O", 0.7293, 0.7505, 0.566], ["O", 0.0439, 0.6892, 0.3151], ["O", 0.9451, 0.4298, 0.6891], ["Al", 0.7322, 0.88, 0.5188], ["O", 0.2867, 0.8388, 0.3262], ["O", 0.1951, 0.972, 0.3649], ["O", 0.826, 0.7745, 0.3422], ["O", 0.2098, 0.0057, 0.8588], ["O", 0.6255, 0.8787, 0.8289], ["O", 0.5373, 0.6475, 0.4065], ["B", 0.2078, 0.1489, 0.5116], ["B", 0.5647, 0.9889, 0.3776], ["O", 0.586, 0.6257, 0.3213], ["B", 0.1345, 0.4453, 0.5639], ["O", 0.7565, 0.1015, 0.7861], ["O", 0.478, 0.2091, 0.6881], ["B", 0.0495, 0.2214, 0.8716], ["O", 0.7803, 0.3293, 0.8619], ["O", 0.4955, 0.1793, 0.4671], ["O", 0.5428, 0.5964, 0.7803], ["B", 0.4598, 0.7525, 0.5045], ["B", 0.5428, 0.0989, 0.444], ["O", 0.4722, 0.0202, 0.4031], ["B", 0.8825, 0.9367, 0.7509], ["B", 0.5631, 0.7758, 0.4205], ["O", 0.743, 0.0965, 0.873], ["B", 0.2901, 0.9641, 0.3338], ["B", 0.9808, 0.5596, 0.6739], ["O", 0.8822, 0.5995, 0.6714], ["H", 0.0259, 0.7928, 0.2705], ["H", 0.9609, 0.6007, 0.3233], ["H", 0.0868, 0.0461, 0.1864], ["H", 0.1144, 0.2857, 0.2565], ["H", 0.2017, 0.8327, 0.8444], ["H", 0.1286, 0.0161, 0.8654], ["H", 0.8895, 0.0331, 0.8844], ["H", 0.2872, 0.0881, 0.8735]]}, "definitions": "The barrier for holes is the channel's valence edge less the insulator's, and that for electrons is the insulator's conduction edge less the channel's. By our own rule, the glass's valence edge passes over one filled level for every 20 anions, which in oxides usually puts it 0.2 to 0.7 eV under the highest, and with nitrogen can put it further. Its conduction edge passes over up to as many empty levels that are spread over fewer than ten atoms.", "run_times": ["r²SCAN and HSE06 on the channel in our DFT code, 2 runs (3 to 12 atoms): 22 to 28 s each on 16 vCPUs (AMD EPYC, Intel Xeon).", "melt, quench and vibrations of the glass with PET-MAD, 6 runs (130 atoms): 1,109 to 1,446 s each on 4 vCPUs (Intel Xeon).", "r²SCAN relaxation of the glass in our DFT code, 6 runs (130 atoms): 233 to 2,054 s each on 16 vCPUs (AMD EPYC, Intel Xeon).", "levels of the glass in our DFT code, once with HSE06 and twice with dielectric-dependent PBE0, 6 runs (130 atoms): 219 to 491 s each on 16 vCPUs (AMD EPYC, Intel Xeon).", "melt and quench of the film with PET-MAD, 16 runs (157 atoms): 1,131 to 3,409 s each on 4 vCPUs (AMD EPYC, Intel Xeon).", "relaxation of the sheet on the film with PET-MAD and D3, 16 runs (193 atoms): 766 to 889 s each on 4 vCPUs (AMD EPYC).", "r²SCAN+rVV10 relaxation of the stack in our DFT code, 16 runs (193 atoms): 57 to 166 s each on 16 vCPUs (AMD EPYC, Intel Xeon)."]}